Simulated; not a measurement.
{"formula": "Ti3TaRh", "space_group": "C2/m", "property": "orbital make-up of the electronic states", "method": {"name": "r²SCAN, with Löwdin's projections of the states", "program": "our DFT code", "known_error": "In our tests on 61 crystals, our DFT code and VASP agreed within 0.05 eV on a centre and 1 point on a share nine times in ten, but another choice of orbitals often changes a share by 10 to 60% of itself, and typically moves a centre by 0.1 eV, or by 0.3 for an early metal's d and 0.7 for a metal's p."}, "notes": ["Our DFT code projects the states on free atoms' orbitals, made orthogonal by Löwdin's method, and our own script averages over energy, so counts and shares are approximate.", "A shell's centre is the mean energy of the middle 80% of its filled states, over all its element's atoms, and its marks are the means around their 10% and 90% points. Its count includes its share of the bonds, so a formally empty shell has one too.", "Energies are from the Fermi level, and states are counted down to −12 eV, or −17 for Ti 3d and Ta 5d. A shell may have gaps between its marks, so its centre is a mean and needn't be a level. Weight in a distant band can pull a mark far out, and the centre too.", "Densities of states are of both spins, and are converged to about 5%, except beside narrow peaks and in dips. Those at the Fermi level are averaged over about 0.1 eV, so beside a steep edge they take in its tail.", "The rest of the states lies in shells that aren't named, such as most elements' outer s, or in no orbital, as between the atoms. Most metals' empty p shells aren't projected on, so their neighbours' counts and shares take in part of that weight.", "These states are calculated without spin–orbit coupling, which would split Ta 5d."], "structure": {"cell": {"a": 16.082, "b": 3.08, "c": 6.687, "beta": 102.41}, "sites": [["Ti", "4i", 0.001, 0, 0.2367], ["Ti", "4i", 0.1927, 0, 0.8695], ["Ti", "4i", 0.2008, 0, 0.3359], ["Ta", "4i", 0.3991, 0, 0.4499], ["Rh", "4i", 0.4013, 0, 0.947]], "relaxed_in": "r²SCAN", "starting_structure": "a calculated one from the Alexandria database"}, "values": {"filled_shells": {"Ti 3d": {"electrons_per_atom": 2.9, "centre_eV": -1.59, "lower_mark_eV": -3.8, "upper_mark_eV": -0.2}, "Ta 5d": {"electrons_per_atom": 4.2, "centre_eV": -1.74, "lower_mark_eV": -3.5, "upper_mark_eV": -0.4}, "Rh 4d": {"electrons_per_atom": 8.3, "centre_eV": -3.37, "lower_mark_eV": -4.4, "upper_mark_eV": -1.9}}, "states_at_the_fermi_level_per_eV_per_atom": 1.04, "mean_states_per_eV_per_atom_in_ranges_from_the_fermi_level": {"−1.5 to 0 eV": 1.05, "−0.3 to 0 eV": 1.1, "0 to 0.3 eV": 1.0, "0 to 1.5 eV": 1.13}, "shares_at_the_fermi_level_percent": {"Ti 3d": 63, "Ta 5d": 16, "Rh 4d": 6, "the rest": 16}, "states_at_the_fermi_level_per_eV_per_atom_of_its_element": {"Ti 3d": 1.09, "Ta 5d": 0.83, "Rh 4d": 0.3}}, "ground_state": {"method": "r²SCAN", "program": "our DFT code", "energy_above_hull_meV_per_atom": 51, "magnetic_order": "none"}, "notes_on_the_results": {"notes": ["Within 1.5 eV of the Fermi level the density of states, per eV and atom and averaged over about 0.1 eV, is highest (1.52) at +1.35 eV. Within 1.5 eV of the Fermi level it is lowest (0.73) at +0.50 eV."]}, "run_times": {"this_property": ["Our DFT code, r²SCAN single point with density of states (10 atoms, 864 k-points, 4,840-point k-mesh for the density of states): 91 s on 16 vCPUs (AMD EPYC)."]}}